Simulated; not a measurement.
{"formula": "HfZr3Cu4", "space_group": "Cm", "property": "Bader charges", "method": {"name": "r²SCAN, with Bader's analysis of the density", "program": "our DFT code", "known_error": "In our tests on over 100 crystals, our DFT code's and VASP's mean charges of an element differed by 0.01 e in the median, and by about 0.3 e at most, in perchlorates, where our DFT code's match a calculation with all the electrons."}, "notes": ["Sites are numbered by element in the order of the structure's list, and are given only where an element's atoms differ by 0.05 e or more.", "A Bader charge is not an oxidation state: in a salt it's usually smaller, and in an alloy it also counts how the atoms share the space.", "Our own script averages the atoms' charges, and gives any maximum of the density on a bond between two like atoms of a non-metal or metalloid to those atoms.", "Electrons between the atoms, as in an electride, count as an atom's unless the density has a maximum there.", "The values leave out spin–orbit coupling."], "values": {"mean_charges_e": {"Hf": 1.23, "Zr": 1.26, "Cu": -1.26}, "charges_of_unlike_sites_e": {"Zr1": 1.23, "Zr2": 1.28, "Cu1": -1.22, "Cu2": -1.29, "Cu3": -1.26}, "mean_basin_volumes_Å3": {"Hf": 16.5, "Zr": 16.1, "Cu": 18.2}}, "structure": {"cell": {"a": 6.582, "b": 8.206, "c": 5.236, "beta": 103.09}, "sites": [["Hf", "2a", 0, 0, 0], ["Zr", "2a", 0.4975, 0, 0.028], ["Zr", "4b", 0.1366, 0.2776, 0.6107], ["Cu", "2a", 0.3059, 0, 0.4691], ["Cu", "2a", 0.8938, 0, 0.4584], ["Cu", "4b", 0.2868, 0.2505, 0.166]], "relaxed_in": "r²SCAN", "starting_structure": "a calculated one, made by putting other elements into a structure from the Materials Project or the Crystallography Open Database and relaxing it with the learned potential PET-OMat"}, "ground_state": {"method": "r²SCAN", "program": "our DFT code", "energy_above_hull_meV_per_atom": 30, "magnetic_order": "none"}, "run_times": {"this_property": ["Our DFT code, r²SCAN single point with Bader charges (8 atoms, 640 k-points): 38 s on 16 vCPUs (AMD EPYC)."]}}